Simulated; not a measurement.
{"formula": "CsBaNbS4", "space_group": "P2_1/m", "property": "spin–orbit splittings at the band edges", "method": {"name": "r²SCAN with spin–orbit coupling", "program": "dft", "known_error": "In our tests on 11 semiconductors with no atom heavier than tellurium, r²SCAN's split-off energies were typically 5% under the measured ones (in Carrier and Wei, arXiv:cond-mat/0403409), while its gaps are usually too narrow, and its spin splittings have had only one test against measurement (Sakano et al., arXiv:1205.3005)."}, "notes": ["The bands, and so the gap, were made self-consistent with spin–orbit coupling, with no atom moved.", "The crystal has an inversion, which with time reversal keeps every level twofold, so no band's spins are split.", "Coordinates of k are in the reciprocal axes of the conventional cell.", "The remaining notes are on the crystal's structure and ground state.", "The gap in r²SCAN+rVV10 is typically 20 to 30% too narrow, by our tests."], "caution": "The crystal's structure or ground state is in some doubt; see the notes after the results.", "structure": {"cell": {"a": 7.017, "b": 7.012, "c": 9.679, "beta": 109.16}, "sites": [["Cs", "2e", 0.1864, 0.25, 0.4219], ["Ba", "2e", 0.2744, 0.25, 0.9611], ["Nb", "2e", 0.6893, 0.25, 0.8021], ["S", "2e", 0.8694, 0.25, 0.046], ["S", "2e", 0.9006, 0.25, 0.6678], ["S", "4f", 0.5186, 0.0069, 0.2437]], "relaxed_in": "r²SCAN+rVV10", "starting_structure": "a calculated one from the Alexandria database"}, "values": {"r²SCAN_gap_without_the_coupling_eV": 2.63, "r²SCAN_gap_with_the_coupling_eV": 2.63, "valence_top_at": "near k = (0.38, 0, −0.67)", "conduction_bottom_at": "Γ", "valence_spin_splitting_meV": 0, "valence_spin_splitting_coefficient_α_eV_Å": 0, "conduction_spin_splitting_meV": 0, "conduction_spin_splitting_coefficient_α_eV_Å": 0}, "ground_state": {"method": "r²SCAN+rVV10", "program": "dft", "energy_above_hull_meV_per_atom": 23, "magnetic_order": "none"}, "notes_on_the_results": {"notes": ["Without the coupling, neither edge is a threefold level that lies clear of the other bands, so no split-off energy is given.", "The remaining notes are on the crystal's structure and ground state.", "The crystal lies 23 meV per atom above another structure of this formula, one built by analogy with a form of KBaNbS₄, in space group Pnma."]}, "run_times": {"this_property": ["r²SCAN single point (14 atoms, 24 k-points): 19 s on 4 vCPUs (Intel Xeon).", "r²SCAN single point (14 atoms, 90 k-points): 16 s on 16 vCPUs (Intel Xeon).", "r²SCAN single point with band energies, 3 runs (14 atoms, 24 k-points): from 12 s (bands at 76 k-points) to 16 s (bands at 40 k-points) on 16 vCPUs, summing to 41 s.", "r²SCAN+SOC single point with band energies (14 atoms, 24 k-points, with a search for the band edges over many further k-points): 46 s on 16 vCPUs (Intel Xeon).", "Together these used 29 vCPU-minutes."]}}